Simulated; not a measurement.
{"formula": "GeN2I2", "space_group": "C2/m", "property": "effective masses", "method": {"name": "r²SCAN+rVV10 without spin–orbit coupling or phonons, as the bare bands' conductivity masses, averaged over each edge's carriers at 300 K", "program": "The DFT code and BoltzTraP2 26.3.1", "known_error": "In our tests against HSE06 with spin–orbit coupling, r²SCAN's mean masses were 8% off for the electrons of 12 semiconductors and 13% off for the holes of nine, which were mostly too light."}, "notes": ["The layers lie in the ab plane.", "A carrier's mass is the harmonic mean over directions.", "The distance to the next band is the least at one k-point, among the states within 0.1 eV of the edge.", "Spin–orbit coupling on its heavy atoms can change the masses markedly.", "Values are capped at 50 mₑ. A heavier mass is only rough, and the interpolation's noise can make it far too light.", "Coordinates of k are in the reciprocal axes of the conventional cell.", "The remaining notes are on the crystal's structure and ground state.", "The gap in r²SCAN+rVV10 is typically 20 to 30% too narrow, by our tests.", "With spin–orbit coupling a gap in r²SCAN+rVV10 is usually too narrow, so it needn't be nearer the real one than the gap without."], "structure": {"cell": {"a": 7.285, "b": 4.218, "c": 10.182, "beta": 97.7}, "sites": [["Ge", "2a", 0, 0, 0], ["N", "4i", 0.0627, 0, 0.4758], ["I", "4i", 0.3661, 0, 0.1737]], "relaxed_in": "r²SCAN+rVV10", "starting_structure": "a calculated one from the Alexandria database"}, "values": {"electron_mass_mₑ": 0.4, "electron_masses_by_direction_mₑ": {"along b": 0.26, "along a": 0.27, "normal to the ab plane": 34}, "electron_mass_within_layers_mₑ": 0.27, "electron_density_of_states_mass_mₑ": 0.81, "effective_density_of_conduction_states_at_300_K_per_cm3": 1.8e+19, "conduction_bottom_at": "zone-boundary point k = (0, 0, 0.5)", "distance_to_the_next_conduction_band_eV": 0.33, "hole_mass_mₑ": 1.3, "hole_masses_by_direction_mₑ": {"along a": 0.83, "along b": 0.9, "normal to the ab plane": "over 50"}, "hole_mass_within_layers_mₑ": 0.87, "hole_density_of_states_mass_mₑ": 7.0, "effective_density_of_valence_states_at_300_K_per_cm3": 4.6e+20, "valence_top_at": "near k = (0.29, 0.09, 0.27)", "distance_to_the_next_valence_band_eV": 0.84}, "ground_state": {"method": "r²SCAN+rVV10", "program": "dft", "energy_above_hull_meV_per_atom": 26, "magnetic_order": "none"}, "notes_on_the_results": {"notes": ["The valence band comes within 0.02 eV of its top at a point near k = (0, 0.2, 0.02) too.", "Holes, whose edge lies at a point near k = (0.29, 0.09, 0.27): 0.83 mₑ along a, 0.90 along b and 92 normal to the ab plane, with a harmonic mean of 1.29. Within the layers the mass runs from 0.83 mₑ along a to 0.90 along b, with a harmonic mean of 0.87. Their band comes within 0.02 eV of that edge at a point near k = (0, 0.2, 0.02). Their density-of-states mass, with all bands and valleys, is 6.97 mₑ. At the edge's own wavevector, the next band lies 1.17 eV lower. Among the states within 0.1 eV of the edge, that vertical distance falls to about 0.84 eV."]}, "run_times": {"this_property": ["r²SCAN+rVV10 single point with band energies, 2 runs (5 atoms, 72 k-points): 7 s (bands at 1 k-point) and 18 s (bands at 99 k-points) on 4 vCPUs (Intel Xeon).", "r²SCAN+rVV10 single point with band energies, 4 runs (5 atoms, 72 k-points): from 5 s to 19 s (both of those: bands at 320 k-points) on 16 vCPUs, summing to 47 s.", "BoltzTraP2, band interpolation and Boltzmann transport (5 atoms, 4 bands, 625 irreducible k-points): 6 s on 4 vCPUs (AMD EPYC).", "Together these used 15 vCPU-minutes."]}}